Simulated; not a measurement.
{"series": "A free film of anatase (I4₁/amd) TiO2 with (101) faces, 4 layers of cations thick, in a 2×1 cell, at its crystal's own lattice, with both faces ended alike", "what_changes": "the ending", "about": "These values are gathered from the members' own records, and the series may have further members that aren't given here. A pair of members is compared in the methods that have both. The methods disagree on it if two put it in opposite orders, each by more than any stated margin, and it's otherwise too close to tell if one is within that margin. Signs are counted likewise. A percentage is null where the mean size is within the margin. Agreement between methods doesn't show that they're right.", "quantities": [{"quantity": "the mean surface energy of its two faces, against free H2O at 0 K, in J/m²", "methods_and_checks": ["Single points, in VASP unless another code is named, on r²SCAN+rVV10 structures that the learned potential PET-MAD searched, at 0 K with static nuclei. One-shot HSE06 is HSE06's energy and levels on r²SCAN+rVV10's orbitals, without self-consistency. r²SCAN+rVV10's adsorption energies of water, with no vibrations, against 10 heats measured on oxides' powders: 39% off on average (our mark is 25%), and 10 are too large in size; the changes between them are 59% off (mark 50%), and 26 of 33 go the right way. This missed our marks. r²SCAN+rVV10's adsorption energies of water and ammonia, with no vibrations, against 6 from thermal desorption off single faces of TiO2 and MgO: 24% off on average (our mark is 25%), and 5 are too large in size; the changes between them are 40% off (mark 50%), and 6 of 6 go the right way. This met our marks. r²SCAN+rVV10's surface energies with water, against 7 measured on powders: 62% off on average (our mark is 25%), and 0 are too large in size; the changes between them are 92% off (mark 50%), and 13 of 17 go the right way. This missed our marks. A search with twice the effort, from another seed, found a lower form, by over 0.02 J/m², in 3 of 34 films with an ending or moved ions that keep their phase. The largest gain was 0.09 J/m², or 8% of their mean surface energy. The records give the forms so found, but a film with no such start may have missed as much."], "members": [{"member": "1 × (H2O taken up) on each face", "r²SCAN+rVV10": 0.415, "r²SCAN": 0.291, "PBEsol": 0.234, "LDA": 0.309, "one-shot HSE06": 0.278}, {"member": "2 × (H2O taken up) on each face", "r²SCAN+rVV10": 0.015, "r²SCAN": -0.05, "PBEsol": -0.077, "LDA": -0.129, "one-shot HSE06": 0.015}, {"member": "4 × (H2O taken up) on each face", "note": "Some of its molecules are on no cation, and its levels depend on how those are turned, so they aren't compared.", "r²SCAN+rVV10": -0.729, "r²SCAN": -0.689, "PBEsol": -0.808, "LDA": -1.207, "one-shot HSE06": -0.524}, {"member": "5 × (H2O taken up) on each face", "note": "Some of its molecules are on no cation, and its levels depend on how those are turned, so they aren't compared.", "r²SCAN+rVV10": -1.017, "r²SCAN": -0.932, "PBEsol": -1.079, "LDA": -1.608, "one-shot HSE06": -0.717}], "agreement": {"margin": 0.02, "all methods": {"on_each_member's_sign": {"agree": 3, "disagree": 0, "too_close_to_tell": 1}, "on_each_pair's_order": {"agree": 6, "disagree": 0}}, "r²SCAN against r²SCAN+rVV10": {"on_each_member's_sign": {"agree": 3, "disagree": 0, "too_close_to_tell": 1}, "on_each_pair's_order": {"agree": 6, "disagree": 0}, "mean_difference": -0.016, "mean_absolute_difference_as_percent_of_the_mean_size": 14.4, "mean_absolute_difference_in_changes_between_members_as_percent_of_their_mean_size": 14.5}, "PBEsol against r²SCAN+rVV10": {"on_each_member's_sign": {"agree": 3, "disagree": 0, "too_close_to_tell": 1}, "on_each_pair's_order": {"agree": 6, "disagree": 0}, "mean_difference": -0.104, "mean_absolute_difference_as_percent_of_the_mean_size": 19.0, "mean_absolute_difference_in_changes_between_members_as_percent_of_their_mean_size": 7.3}, "LDA against r²SCAN+rVV10": {"on_each_member's_sign": {"agree": 3, "disagree": 0, "too_close_to_tell": 1}, "on_each_pair's_order": {"agree": 6, "disagree": 0}, "mean_difference": -0.33, "mean_absolute_difference_as_percent_of_the_mean_size": 60.6, "mean_absolute_difference_in_changes_between_members_as_percent_of_their_mean_size": 35.5}, "one-shot HSE06 against r²SCAN+rVV10": {"on_each_member's_sign": {"agree": 3, "disagree": 0, "too_close_to_tell": 1}, "on_each_pair's_order": {"agree": 6, "disagree": 0}, "mean_difference": 0.092, "mean_absolute_difference_as_percent_of_the_mean_size": 29.5, "mean_absolute_difference_in_changes_between_members_as_percent_of_their_mean_size": 30.1}}}, {"quantity": "the film's energy over the compound's usual crystal, against free H2O at 0 K, in meV per cation", "methods_and_checks": ["Single points, in VASP unless another code is named, on r²SCAN+rVV10 structures that the learned potential PET-MAD searched, at 0 K with static nuclei. One-shot HSE06 is HSE06's energy and levels on r²SCAN+rVV10's orbitals, without self-consistency. r²SCAN+rVV10's adsorption energies of water, with no vibrations, against 10 heats measured on oxides' powders: 39% off on average (our mark is 25%), and 10 are too large in size; the changes between them are 59% off (mark 50%), and 26 of 33 go the right way. This missed our marks. r²SCAN+rVV10's adsorption energies of water and ammonia, with no vibrations, against 6 from thermal desorption off single faces of TiO2 and MgO: 24% off on average (our mark is 25%), and 5 are too large in size; the changes between them are 40% off (mark 50%), and 6 of 6 go the right way. This met our marks. r²SCAN+rVV10's surface energies with water, against 7 measured on powders: 62% off on average (our mark is 25%), and 0 are too large in size; the changes between them are 92% off (mark 50%), and 13 of 17 go the right way. This missed our marks. A search with twice the effort, from another seed, found a lower form, by over 0.02 J/m², in 3 of 34 films with an ending or moved ions that keep their phase. The largest gain was 0.09 J/m², or 8% of their mean surface energy. The records give the forms so found, but a film with no such start may have missed as much."], "members": [{"member": "1 × (H2O taken up) on each face", "r²SCAN+rVV10": 121.0, "r²SCAN": 45.4, "PBEsol": 7.2, "LDA": 57.4, "one-shot HSE06": -6.5}, {"member": "2 × (H2O taken up) on each face", "r²SCAN+rVV10": 0.2, "r²SCAN": -57.6, "PBEsol": -86.7, "LDA": -74.7, "one-shot HSE06": -86.1}, {"member": "4 × (H2O taken up) on each face", "note": "Some of its molecules are on no cation, and its levels depend on how those are turned, so they aren't compared.", "r²SCAN+rVV10": -224.5, "r²SCAN": -250.6, "PBEsol": -307.2, "LDA": -400.3, "one-shot HSE06": -248.7}, {"member": "5 × (H2O taken up) on each face", "note": "Some of its molecules are on no cation, and its levels depend on how those are turned, so they aren't compared.", "r²SCAN+rVV10": -311.2, "r²SCAN": -323.9, "PBEsol": -389.2, "LDA": -521.3, "one-shot HSE06": -306.8}], "agreement": {"margin": 3.0, "all methods": {"on_each_member's_sign": {"agree": 2, "disagree": 1, "too_close_to_tell": 1}, "on_each_pair's_order": {"agree": 6, "disagree": 0}}, "r²SCAN against r²SCAN+rVV10": {"on_each_member's_sign": {"agree": 3, "disagree": 0, "too_close_to_tell": 1}, "on_each_pair's_order": {"agree": 6, "disagree": 0}, "mean_difference": -43.0, "mean_absolute_difference_as_percent_of_the_mean_size": 26.2, "mean_absolute_difference_in_changes_between_members_as_percent_of_their_mean_size": 14.5}, "PBEsol against r²SCAN+rVV10": {"on_each_member's_sign": {"agree": 3, "disagree": 0, "too_close_to_tell": 1}, "on_each_pair's_order": {"agree": 6, "disagree": 0}, "mean_difference": -90.3, "mean_absolute_difference_as_percent_of_the_mean_size": 55.0, "mean_absolute_difference_in_changes_between_members_as_percent_of_their_mean_size": 7.3}, "LDA against r²SCAN+rVV10": {"on_each_member's_sign": {"agree": 3, "disagree": 0, "too_close_to_tell": 1}, "on_each_pair's_order": {"agree": 6, "disagree": 0}, "mean_difference": -131.0, "mean_absolute_difference_as_percent_of_the_mean_size": 79.8, "mean_absolute_difference_in_changes_between_members_as_percent_of_their_mean_size": 35.5}, "one-shot HSE06 against r²SCAN+rVV10": {"on_each_member's_sign": {"agree": 2, "disagree": 1, "too_close_to_tell": 1}, "on_each_pair's_order": {"agree": 6, "disagree": 0}, "mean_difference": -58.4, "mean_absolute_difference_as_percent_of_the_mean_size": 36.9, "mean_absolute_difference_in_changes_between_members_as_percent_of_their_mean_size": 30.1}}}, {"quantity": "the film's gap, in eV", "methods_and_checks": [{"for": ["1 × (H2O taken up) on each face", "2 × (H2O taken up) on each face", "4 × (H2O taken up) on each face", "5 × (H2O taken up) on each face", "2 × (HF taken up) on each face", "4 × (HF taken up) on each face", "2 × (HCl taken up) on each face", "1 × (NH3 taken up) on each face", "2 × (NH3 taken up) on each face", "2 × (O replaced by NH) on each face"], "about": "Single points, in VASP unless another code is named, on r²SCAN+rVV10 structures that the learned potential PET-MAD searched, at 0 K with static nuclei. One-shot HSE06 is HSE06's energy and levels on r²SCAN+rVV10's orbitals, without self-consistency. The crystals' ionisation energies in HSE06, one-shot or self-consistent, against 9 from photoemission on oxides and GaN: 7% off on average (our mark is 10%), and 3 are too large in size; the changes between them are 71% off (mark 50%), and 24 of 27 go the right way. This missed our marks. A search with twice the effort, from another seed, found a lower form, by over 0.02 J/m², in 3 of 34 films with an ending or moved ions that keep their phase. The largest gain was 0.09 J/m², or 8% of their mean surface energy. The records give the forms so found, but a film with no such start may have missed as much. With hydrogen on the faces, the levels depend on which of several nearly tied arrangements is lowest. In 33 of our first 94 watered films with several forms, those within 0.1 eV of each other differed by over 0.5 eV in the vacuum's step, and by up to 1.9 eV, or 30% of an ionisation energy. One-shot gaps are wider than self-consistent ones by 10% in TiO2, 32% in CeO2, and within 5% of them in our other compounds that had both."}, {"for": ["1 × (O replaced by 2 F) on each face", "2 × (O replaced by 2 F) on each face", "1 × (O replaced by 2 Cl) on each face", "1 × (3 O replaced by 2 N) on each face", "2 × (O added as a peroxide) on each face"], "about": "Single points, in VASP unless another code is named, on r²SCAN+rVV10 structures that the learned potential PET-MAD searched, at 0 K with static nuclei. One-shot HSE06 is HSE06's energy and levels on r²SCAN+rVV10's orbitals, without self-consistency. The crystals' ionisation energies in HSE06, one-shot or self-consistent, against 9 from photoemission on oxides and GaN: 7% off on average (our mark is 10%), and 3 are too large in size; the changes between them are 71% off (mark 50%), and 24 of 27 go the right way. This missed our marks. A search with twice the effort, from another seed, found a lower form, by over 0.02 J/m², in 3 of 34 films with an ending or moved ions that keep their phase. The largest gain was 0.09 J/m², or 8% of their mean surface energy. The records give the forms so found, but a film with no such start may have missed as much. One-shot gaps are wider than self-consistent ones by 10% in TiO2, 32% in CeO2, and within 5% of them in our other compounds that had both."}], "members": [{"member": "1 × (H2O taken up) on each face", "r²SCAN+rVV10": 2.68, "one-shot HSE06": 4.21}, {"member": "2 × (H2O taken up) on each face", "r²SCAN+rVV10": 2.65, "one-shot HSE06": 4.18}, {"member": "4 × (H2O taken up) on each face", "note": "Some of its molecules are on no cation, and its levels depend on how those are turned, so they aren't compared."}, {"member": "5 × (H2O taken up) on each face", "note": "Some of its molecules are on no cation, and its levels depend on how those are turned, so they aren't compared."}, {"member": "2 × (HF taken up) on each face", "r²SCAN+rVV10": 2.87, "one-shot HSE06": 4.37}, {"member": "4 × (HF taken up) on each face", "note": "It lies on another cut of the crystal than the one that breaks the fewest bonds, on which it ended higher or left its phase. Its cut leaves part of a rumpled layer on each face, so each of its layers here joins parts of two. Like films may lie on either cut, and a difference between them can be mainly due to that. The bare film that its change counts from lies on another cut of the crystal, so that change includes rearranging the film from one cut to the other.", "r²SCAN+rVV10": 2.8, "one-shot HSE06": 4.32}, {"member": "2 × (HCl taken up) on each face", "r²SCAN+rVV10": 2.48, "one-shot HSE06": 3.87}, {"member": "1 × (NH3 taken up) on each face", "r²SCAN+rVV10": 2.7, "one-shot HSE06": 4.22}, {"member": "2 × (NH3 taken up) on each face", "r²SCAN+rVV10": 2.65, "one-shot HSE06": 4.17}, {"member": "1 × (O replaced by 2 F) on each face", "r²SCAN+rVV10": 2.79, "one-shot HSE06": 4.3}, {"member": "2 × (O replaced by 2 F) on each face", "r²SCAN+rVV10": 2.85, "one-shot HSE06": 4.37}, {"member": "1 × (O replaced by 2 Cl) on each face", "r²SCAN+rVV10": 2.48, "one-shot HSE06": 3.91}, {"member": "2 × (O replaced by NH) on each face", "r²SCAN+rVV10": 2.44, "one-shot HSE06": 3.77, "HSE06": 3.43}, {"member": "1 × (3 O replaced by 2 N) on each face", "r²SCAN+rVV10": 2.38, "one-shot HSE06": 3.67, "HSE06": 3.34}, {"member": "2 × (O added as a peroxide) on each face", "note": "A triplet of the film was tried, and didn't converge.", "r²SCAN+rVV10": 2.51, "one-shot HSE06": 4.13}], "agreement": {"margin": 0.05, "all methods": {"on_each_member's_sign": {"agree": 13, "disagree": 0}, "on_each_pair's_order": {"agree": 61, "disagree": 0, "too_close_to_tell": 17}}, "one-shot HSE06 against r²SCAN+rVV10": {"on_each_member's_sign": {"agree": 13, "disagree": 0}, "on_each_pair's_order": {"agree": 61, "disagree": 0, "too_close_to_tell": 17}, "mean_difference": 1.48, "mean_absolute_difference_as_percent_of_the_mean_size": 56.0, "mean_absolute_difference_in_changes_between_members_as_percent_of_their_mean_size": 50.7}, "HSE06 against r²SCAN+rVV10": {"on_each_member's_sign": {"agree": 2, "disagree": 0}, "on_each_pair's_order": {"agree": 1, "disagree": 0}, "mean_difference": 0.975, "mean_absolute_difference_as_percent_of_the_mean_size": 40.5, "mean_absolute_difference_in_changes_between_members_as_percent_of_their_mean_size": 50.0}}}, {"quantity": "the crystal's ionisation energy through the film's faces, as their mean, in eV", "methods_and_checks": [{"for": ["1 × (H2O taken up) on each face", "2 × (H2O taken up) on each face", "4 × (H2O taken up) on each face", "5 × (H2O taken up) on each face", "2 × (HF taken up) on each face", "4 × (HF taken up) on each face", "2 × (HCl taken up) on each face", "1 × (NH3 taken up) on each face", "2 × (NH3 taken up) on each face", "2 × (O replaced by NH) on each face"], "about": "Single points, in VASP unless another code is named, on r²SCAN+rVV10 structures that the learned potential PET-MAD searched, at 0 K with static nuclei. One-shot HSE06 is HSE06's energy and levels on r²SCAN+rVV10's orbitals, without self-consistency. The crystals' ionisation energies in HSE06, one-shot or self-consistent, against 9 from photoemission on oxides and GaN: 7% off on average (our mark is 10%), and 3 are too large in size; the changes between them are 71% off (mark 50%), and 24 of 27 go the right way. This missed our marks. A search with twice the effort, from another seed, found a lower form, by over 0.02 J/m², in 3 of 34 films with an ending or moved ions that keep their phase. The largest gain was 0.09 J/m², or 8% of their mean surface energy. The records give the forms so found, but a film with no such start may have missed as much. With hydrogen on the faces, the levels depend on which of several nearly tied arrangements is lowest. In 33 of our first 94 watered films with several forms, those within 0.1 eV of each other differed by over 0.5 eV in the vacuum's step, and by up to 1.9 eV, or 30% of an ionisation energy. One-shot gaps are wider than self-consistent ones by 10% in TiO2, 32% in CeO2, and within 5% of them in our other compounds that had both."}, {"for": ["1 × (O replaced by 2 F) on each face", "2 × (O replaced by 2 F) on each face", "1 × (O replaced by 2 Cl) on each face", "1 × (3 O replaced by 2 N) on each face", "2 × (O added as a peroxide) on each face"], "about": "Single points, in VASP unless another code is named, on r²SCAN+rVV10 structures that the learned potential PET-MAD searched, at 0 K with static nuclei. One-shot HSE06 is HSE06's energy and levels on r²SCAN+rVV10's orbitals, without self-consistency. The crystals' ionisation energies in HSE06, one-shot or self-consistent, against 9 from photoemission on oxides and GaN: 7% off on average (our mark is 10%), and 3 are too large in size; the changes between them are 71% off (mark 50%), and 24 of 27 go the right way. This missed our marks. A search with twice the effort, from another seed, found a lower form, by over 0.02 J/m², in 3 of 34 films with an ending or moved ions that keep their phase. The largest gain was 0.09 J/m², or 8% of their mean surface energy. The records give the forms so found, but a film with no such start may have missed as much. One-shot gaps are wider than self-consistent ones by 10% in TiO2, 32% in CeO2, and within 5% of them in our other compounds that had both."}], "members": [{"member": "1 × (H2O taken up) on each face", "r²SCAN+rVV10": 7.19, "one-shot HSE06": 7.89}, {"member": "2 × (H2O taken up) on each face", "r²SCAN+rVV10": 6.64, "one-shot HSE06": 7.34}, {"member": "4 × (H2O taken up) on each face", "note": "Some of its molecules are on no cation, and its levels depend on how those are turned, so they aren't compared."}, {"member": "5 × (H2O taken up) on each face", "note": "Some of its molecules are on no cation, and its levels depend on how those are turned, so they aren't compared."}, {"member": "2 × (HF taken up) on each face", "r²SCAN+rVV10": 7.85, "one-shot HSE06": 8.55}, {"member": "4 × (HF taken up) on each face", "note": "It lies on another cut of the crystal than the one that breaks the fewest bonds, on which it ended higher or left its phase. Its cut leaves part of a rumpled layer on each face, so each of its layers here joins parts of two. Like films may lie on either cut, and a difference between them can be mainly due to that. The bare film that its change counts from lies on another cut of the crystal, so that change includes rearranging the film from one cut to the other.", "r²SCAN+rVV10": 8.27, "one-shot HSE06": 8.97}, {"member": "2 × (HCl taken up) on each face", "r²SCAN+rVV10": 8.45, "one-shot HSE06": 9.15}, {"member": "1 × (NH3 taken up) on each face", "r²SCAN+rVV10": 5.77, "one-shot HSE06": 6.47}, {"member": "2 × (NH3 taken up) on each face", "r²SCAN+rVV10": 4.73, "one-shot HSE06": 5.43}, {"member": "1 × (O replaced by 2 F) on each face", "r²SCAN+rVV10": 8.78, "one-shot HSE06": 9.48}, {"member": "2 × (O replaced by 2 F) on each face", "r²SCAN+rVV10": 9.54, "one-shot HSE06": 10.24}, {"member": "1 × (O replaced by 2 Cl) on each face", "r²SCAN+rVV10": 8.79, "one-shot HSE06": 9.49}, {"member": "2 × (O replaced by NH) on each face", "r²SCAN+rVV10": 6.44, "one-shot HSE06": 7.14, "HSE06": 7.13}, {"member": "1 × (3 O replaced by 2 N) on each face", "r²SCAN+rVV10": 6.78, "one-shot HSE06": 7.48, "HSE06": 7.45}, {"member": "2 × (O added as a peroxide) on each face", "note": "A triplet of the film was tried, and didn't converge.", "r²SCAN+rVV10": 7.68, "one-shot HSE06": 8.37}], "agreement": {"margin": 0.05, "all methods": {"on_each_member's_sign": {"agree": 13, "disagree": 0}, "on_each_pair's_order": {"agree": 77, "disagree": 0, "too_close_to_tell": 1}}, "one-shot HSE06 against r²SCAN+rVV10": {"on_each_member's_sign": {"agree": 13, "disagree": 0}, "on_each_pair's_order": {"agree": 77, "disagree": 0, "too_close_to_tell": 1}, "mean_difference": 0.699, "mean_absolute_difference_as_percent_of_the_mean_size": 9.4, "mean_absolute_difference_in_changes_between_members_as_percent_of_their_mean_size": 0.1}, "HSE06 against r²SCAN+rVV10": {"on_each_member's_sign": {"agree": 2, "disagree": 0}, "on_each_pair's_order": {"agree": 1, "disagree": 0}, "mean_difference": 0.68, "mean_absolute_difference_as_percent_of_the_mean_size": 10.3, "mean_absolute_difference_in_changes_between_members_as_percent_of_their_mean_size": 5.9}}}, {"quantity": "the energy of the change from the bare film, against free H2O at 0 K, in eV for each (H2O taken up)", "methods_and_checks": ["Single points, in VASP unless another code is named, on r²SCAN+rVV10 structures that the learned potential PET-MAD searched, at 0 K with static nuclei. One-shot HSE06 is HSE06's energy and levels on r²SCAN+rVV10's orbitals, without self-consistency. r²SCAN+rVV10's adsorption energies of water, with no vibrations, against 10 heats measured on oxides' powders: 39% off on average (our mark is 25%), and 10 are too large in size; the changes between them are 59% off (mark 50%), and 26 of 33 go the right way. This missed our marks. r²SCAN+rVV10's adsorption energies of water and ammonia, with no vibrations, against 6 from thermal desorption off single faces of TiO2 and MgO: 24% off on average (our mark is 25%), and 5 are too large in size; the changes between them are 40% off (mark 50%), and 6 of 6 go the right way. This met our marks. r²SCAN+rVV10's surface energies with water, against 7 measured on powders: 62% off on average (our mark is 25%), and 0 are too large in size; the changes between them are 92% off (mark 50%), and 13 of 17 go the right way. This missed our marks. A search with twice the effort, from another seed, found a lower form, by over 0.02 J/m², in 3 of 34 films with an ending or moved ions that keep their phase. The largest gain was 0.09 J/m², or 8% of their mean surface energy. The records give the forms so found, but a film with no such start may have missed as much."], "members": [{"member": "1 × (H2O taken up) on each face", "r²SCAN+rVV10": -1.036, "r²SCAN": -0.907, "PBEsol": -0.846, "LDA": -1.142, "one-shot HSE06": -0.717}, {"member": "2 × (H2O taken up) on each face", "r²SCAN+rVV10": -1.001, "r²SCAN": -0.865, "PBEsol": -0.799, "LDA": -1.1, "one-shot HSE06": -0.677}, {"member": "4 × (H2O taken up) on each face", "note": "Some of its molecules are on no cation, and its levels depend on how those are turned, so they aren't compared.", "r²SCAN+rVV10": -0.95, "r²SCAN": -0.819, "PBEsol": -0.84, "LDA": -1.201, "one-shot HSE06": -0.664}, {"member": "5 × (H2O taken up) on each face", "note": "Some of its molecules are on no cation, and its levels depend on how those are turned, so they aren't compared.", "r²SCAN+rVV10": -0.899, "r²SCAN": -0.772, "PBEsol": -0.803, "LDA": -1.154, "one-shot HSE06": -0.624}], "agreement": {"margin": 0.03, "all methods": {"on_each_member's_sign": {"agree": 4, "disagree": 0}, "on_each_pair's_order": {"agree": 2, "disagree": 3, "too_close_to_tell": 1}}, "r²SCAN against r²SCAN+rVV10": {"on_each_member's_sign": {"agree": 4, "disagree": 0}, "on_each_pair's_order": {"agree": 6, "disagree": 0}, "mean_difference": 0.131, "mean_absolute_difference_as_percent_of_the_mean_size": 13.5, "mean_absolute_difference_in_changes_between_members_as_percent_of_their_mean_size": 6.3}, "PBEsol against r²SCAN+rVV10": {"on_each_member's_sign": {"agree": 4, "disagree": 0}, "on_each_pair's_order": {"agree": 3, "disagree": 1, "too_close_to_tell": 2}, "mean_difference": 0.149, "mean_absolute_difference_as_percent_of_the_mean_size": 15.4, "mean_absolute_difference_in_changes_between_members_as_percent_of_their_mean_size": 86.1}, "LDA against r²SCAN+rVV10": {"on_each_member's_sign": {"agree": 4, "disagree": 0}, "on_each_pair's_order": {"agree": 2, "disagree": 3, "too_close_to_tell": 1}, "mean_difference": -0.178, "mean_absolute_difference_as_percent_of_the_mean_size": 18.3, "mean_absolute_difference_in_changes_between_members_as_percent_of_their_mean_size": 132.7}, "one-shot HSE06 against r²SCAN+rVV10": {"on_each_member's_sign": {"agree": 4, "disagree": 0}, "on_each_pair's_order": {"agree": 5, "disagree": 0, "too_close_to_tell": 1}, "mean_difference": 0.301, "mean_absolute_difference_as_percent_of_the_mean_size": 31.0, "mean_absolute_difference_in_changes_between_members_as_percent_of_their_mean_size": 39.0}}}, {"quantity": "the mean surface stress, in N/m", "methods_and_checks": ["Single points, in VASP unless another code is named, on r²SCAN+rVV10 structures that the learned potential PET-MAD searched, at 0 K with static nuclei. One-shot HSE06 is HSE06's energy and levels on r²SCAN+rVV10's orbitals, without self-consistency. It hasn't been checked against measurements. A search with twice the effort, from another seed, found a lower form, by over 0.02 J/m², in 3 of 34 films with an ending or moved ions that keep their phase. The largest gain was 0.09 J/m², or 8% of their mean surface energy. The records give the forms so found, but a film with no such start may have missed as much."], "members": [{"member": "1 × (H2O taken up) on each face", "r²SCAN+rVV10": 2.36}, {"member": "2 × (H2O taken up) on each face", "r²SCAN+rVV10": 2.62}, {"member": "4 × (H2O taken up) on each face", "note": "Some of its molecules are on no cation, and its levels depend on how those are turned, so they aren't compared.", "r²SCAN+rVV10": 0.45}, {"member": "5 × (H2O taken up) on each face", "note": "Some of its molecules are on no cation, and its levels depend on how those are turned, so they aren't compared.", "r²SCAN+rVV10": 0.59}, {"member": "2 × (HF taken up) on each face", "r²SCAN+rVV10": 0.53}, {"member": "4 × (HF taken up) on each face", "note": "It lies on another cut of the crystal than the one that breaks the fewest bonds, on which it ended higher or left its phase. Its cut leaves part of a rumpled layer on each face, so each of its layers here joins parts of two. Like films may lie on either cut, and a difference between them can be mainly due to that. The bare film that its change counts from lies on another cut of the crystal, so that change includes rearranging the film from one cut to the other.", "r²SCAN+rVV10": 0.24}, {"member": "2 × (HCl taken up) on each face", "r²SCAN+rVV10": 0.65}, {"member": "1 × (NH3 taken up) on each face", "r²SCAN+rVV10": 1.67}, {"member": "2 × (NH3 taken up) on each face", "r²SCAN+rVV10": 1.91}, {"member": "1 × (O replaced by 2 F) on each face", "r²SCAN+rVV10": 0.85}, {"member": "2 × (O replaced by 2 F) on each face", "r²SCAN+rVV10": 0.85}, {"member": "1 × (O replaced by 2 Cl) on each face", "r²SCAN+rVV10": 0.72}, {"member": "2 × (O replaced by NH) on each face", "r²SCAN+rVV10": 1.02}, {"member": "1 × (3 O replaced by 2 N) on each face", "r²SCAN+rVV10": 1.33}, {"member": "2 × (O added as a peroxide) on each face", "note": "A triplet of the film was tried, and didn't converge.", "r²SCAN+rVV10": -0.08}]}, {"quantity": "the mean surface energy of its two faces, against free HF at 0 K, in J/m²", "methods_and_checks": ["Single points, in VASP unless another code is named, on r²SCAN+rVV10 structures that the learned potential PET-MAD searched, at 0 K with static nuclei. One-shot HSE06 is HSE06's energy and levels on r²SCAN+rVV10's orbitals, without self-consistency. It hasn't been checked against measurements. A search with twice the effort, from another seed, found a lower form, by over 0.02 J/m², in 3 of 34 films with an ending or moved ions that keep their phase. The largest gain was 0.09 J/m², or 8% of their mean surface energy. The records give the forms so found, but a film with no such start may have missed as much."], "members": [{"member": "2 × (HF taken up) on each face", "r²SCAN+rVV10": -0.36, "r²SCAN": -0.455, "PBEsol": -0.416, "LDA": -0.46, "one-shot HSE06": -0.428}, {"member": "4 × (HF taken up) on each face", "note": "It lies on another cut of the crystal than the one that breaks the fewest bonds, on which it ended higher or left its phase. Its cut leaves part of a rumpled layer on each face, so each of its layers here joins parts of two. Like films may lie on either cut, and a difference between them can be mainly due to that. The bare film that its change counts from lies on another cut of the crystal, so that change includes rearranging the film from one cut to the other.", "r²SCAN+rVV10": -1.173, "r²SCAN": -1.2, "PBEsol": -1.107, "LDA": -1.403, "one-shot HSE06": -1.026}], "agreement": {"margin": 0.02, "all methods": {"on_each_member's_sign": {"agree": 2, "disagree": 0}, "on_each_pair's_order": {"agree": 1, "disagree": 0}}, "r²SCAN against r²SCAN+rVV10": {"on_each_member's_sign": {"agree": 2, "disagree": 0}, "on_each_pair's_order": {"agree": 1, "disagree": 0}, "mean_difference": -0.061, "mean_absolute_difference_as_percent_of_the_mean_size": 8.0, "mean_absolute_difference_in_changes_between_members_as_percent_of_their_mean_size": 8.4}, "PBEsol against r²SCAN+rVV10": {"on_each_member's_sign": {"agree": 2, "disagree": 0}, "on_each_pair's_order": {"agree": 1, "disagree": 0}, "mean_difference": 0.005, "mean_absolute_difference_as_percent_of_the_mean_size": 8.0, "mean_absolute_difference_in_changes_between_members_as_percent_of_their_mean_size": 15.0}, "LDA against r²SCAN+rVV10": {"on_each_member's_sign": {"agree": 2, "disagree": 0}, "on_each_pair's_order": {"agree": 1, "disagree": 0}, "mean_difference": -0.165, "mean_absolute_difference_as_percent_of_the_mean_size": 21.5, "mean_absolute_difference_in_changes_between_members_as_percent_of_their_mean_size": 16.0}, "one-shot HSE06 against r²SCAN+rVV10": {"on_each_member's_sign": {"agree": 2, "disagree": 0}, "on_each_pair's_order": {"agree": 1, "disagree": 0}, "mean_difference": 0.0395, "mean_absolute_difference_as_percent_of_the_mean_size": 14.0, "mean_absolute_difference_in_changes_between_members_as_percent_of_their_mean_size": 26.4}}}, {"quantity": "the film's energy over the compound's usual crystal, against free HF at 0 K, in meV per cation", "methods_and_checks": ["Single points, in VASP unless another code is named, on r²SCAN+rVV10 structures that the learned potential PET-MAD searched, at 0 K with static nuclei. One-shot HSE06 is HSE06's energy and levels on r²SCAN+rVV10's orbitals, without self-consistency. It hasn't been checked against measurements. A search with twice the effort, from another seed, found a lower form, by over 0.02 J/m², in 3 of 34 films with an ending or moved ions that keep their phase. The largest gain was 0.09 J/m², or 8% of their mean surface energy. The records give the forms so found, but a film with no such start may have missed as much."], "members": [{"member": "2 × (HF taken up) on each face", "r²SCAN+rVV10": -112.9, "r²SCAN": -179.9, "PBEsol": -188.9, "LDA": -174.7, "one-shot HSE06": -219.6}, {"member": "4 × (HF taken up) on each face", "note": "It lies on another cut of the crystal than the one that breaks the fewest bonds, on which it ended higher or left its phase. Its cut leaves part of a rumpled layer on each face, so each of its layers here joins parts of two. Like films may lie on either cut, and a difference between them can be mainly due to that. The bare film that its change counts from lies on another cut of the crystal, so that change includes rearranging the film from one cut to the other.", "r²SCAN+rVV10": -358.5, "r²SCAN": -404.6, "PBEsol": -397.7, "LDA": -459.4, "one-shot HSE06": -400.2}], "agreement": {"margin": 3.0, "all methods": {"on_each_member's_sign": {"agree": 2, "disagree": 0}, "on_each_pair's_order": {"agree": 1, "disagree": 0}}, "r²SCAN against r²SCAN+rVV10": {"on_each_member's_sign": {"agree": 2, "disagree": 0}, "on_each_pair's_order": {"agree": 1, "disagree": 0}, "mean_difference": -56.6, "mean_absolute_difference_as_percent_of_the_mean_size": 24.0, "mean_absolute_difference_in_changes_between_members_as_percent_of_their_mean_size": 8.5}, "PBEsol against r²SCAN+rVV10": {"on_each_member's_sign": {"agree": 2, "disagree": 0}, "on_each_pair's_order": {"agree": 1, "disagree": 0}, "mean_difference": -57.6, "mean_absolute_difference_as_percent_of_the_mean_size": 24.4, "mean_absolute_difference_in_changes_between_members_as_percent_of_their_mean_size": 15.0}, "LDA against r²SCAN+rVV10": {"on_each_member's_sign": {"agree": 2, "disagree": 0}, "on_each_pair's_order": {"agree": 1, "disagree": 0}, "mean_difference": -81.3, "mean_absolute_difference_as_percent_of_the_mean_size": 34.5, "mean_absolute_difference_in_changes_between_members_as_percent_of_their_mean_size": 15.9}, "one-shot HSE06 against r²SCAN+rVV10": {"on_each_member's_sign": {"agree": 2, "disagree": 0}, "on_each_pair's_order": {"agree": 1, "disagree": 0}, "mean_difference": -74.2, "mean_absolute_difference_as_percent_of_the_mean_size": 31.5, "mean_absolute_difference_in_changes_between_members_as_percent_of_their_mean_size": 26.5}}}, {"quantity": "the energy of the change from the bare film, against free HF at 0 K, in eV for each (HF taken up)", "methods_and_checks": ["Single points, in VASP unless another code is named, on r²SCAN+rVV10 structures that the learned potential PET-MAD searched, at 0 K with static nuclei. One-shot HSE06 is HSE06's energy and levels on r²SCAN+rVV10's orbitals, without self-consistency. It hasn't been checked against measurements. A search with twice the effort, from another seed, found a lower form, by over 0.02 J/m², in 3 of 34 films with an ending or moved ions that keep their phase. The largest gain was 0.09 J/m², or 8% of their mean surface energy. The records give the forms so found, but a film with no such start may have missed as much."], "members": [{"member": "2 × (HF taken up) on each face", "r²SCAN+rVV10": -1.453, "r²SCAN": -1.355, "PBEsol": -1.207, "LDA": -1.499, "one-shot HSE06": -1.211}, {"member": "4 × (HF taken up) on each face", "note": "It lies on another cut of the crystal than the one that breaks the fewest bonds, on which it ended higher or left its phase. Its cut leaves part of a rumpled layer on each face, so each of its layers here joins parts of two. Like films may lie on either cut, and a difference between them can be mainly due to that. The bare film that its change counts from lies on another cut of the crystal, so that change includes rearranging the film from one cut to the other.", "r²SCAN+rVV10": -1.218, "r²SCAN": -1.127, "PBEsol": -1.021, "LDA": -1.319, "one-shot HSE06": -0.967}], "agreement": {"margin": 0.03, "all methods": {"on_each_member's_sign": {"agree": 2, "disagree": 0}, "on_each_pair's_order": {"agree": 1, "disagree": 0}}, "r²SCAN against r²SCAN+rVV10": {"on_each_member's_sign": {"agree": 2, "disagree": 0}, "on_each_pair's_order": {"agree": 1, "disagree": 0}, "mean_difference": 0.0945, "mean_absolute_difference_as_percent_of_the_mean_size": 7.1, "mean_absolute_difference_in_changes_between_members_as_percent_of_their_mean_size": 3.0}, "PBEsol against r²SCAN+rVV10": {"on_each_member's_sign": {"agree": 2, "disagree": 0}, "on_each_pair's_order": {"agree": 1, "disagree": 0}, "mean_difference": 0.222, "mean_absolute_difference_as_percent_of_the_mean_size": 16.6, "mean_absolute_difference_in_changes_between_members_as_percent_of_their_mean_size": 20.9}, "LDA against r²SCAN+rVV10": {"on_each_member's_sign": {"agree": 2, "disagree": 0}, "on_each_pair's_order": {"agree": 1, "disagree": 0}, "mean_difference": -0.0735, "mean_absolute_difference_as_percent_of_the_mean_size": 5.5, "mean_absolute_difference_in_changes_between_members_as_percent_of_their_mean_size": 23.4}, "one-shot HSE06 against r²SCAN+rVV10": {"on_each_member's_sign": {"agree": 2, "disagree": 0}, "on_each_pair's_order": {"agree": 1, "disagree": 0}, "mean_difference": 0.246, "mean_absolute_difference_as_percent_of_the_mean_size": 18.5, "mean_absolute_difference_in_changes_between_members_as_percent_of_their_mean_size": 3.8}}}, {"quantity": "the mean surface energy of its two faces, against free NH3 at 0 K, in J/m²", "methods_and_checks": ["Single points, in VASP unless another code is named, on r²SCAN+rVV10 structures that the learned potential PET-MAD searched, at 0 K with static nuclei. One-shot HSE06 is HSE06's energy and levels on r²SCAN+rVV10's orbitals, without self-consistency. r²SCAN+rVV10's adsorption energies of water, with no vibrations, against 10 heats measured on oxides' powders: 39% off on average (our mark is 25%), and 10 are too large in size; the changes between them are 59% off (mark 50%), and 26 of 33 go the right way. This missed our marks. r²SCAN+rVV10's adsorption energies of water and ammonia, with no vibrations, against 6 from thermal desorption off single faces of TiO2 and MgO: 24% off on average (our mark is 25%), and 5 are too large in size; the changes between them are 40% off (mark 50%), and 6 of 6 go the right way. This met our marks. r²SCAN+rVV10's surface energies with water, against 7 measured on powders: 62% off on average (our mark is 25%), and 0 are too large in size; the changes between them are 92% off (mark 50%), and 13 of 17 go the right way. This missed our marks. A search with twice the effort, from another seed, found a lower form, by over 0.02 J/m², in 3 of 34 films with an ending or moved ions that keep their phase. The largest gain was 0.09 J/m², or 8% of their mean surface energy. The records give the forms so found, but a film with no such start may have missed as much."], "members": [{"member": "1 × (NH3 taken up) on each face", "r²SCAN+rVV10": 0.347, "r²SCAN": 0.231, "PBEsol": 0.167, "LDA": 0.239, "one-shot HSE06": 0.199}, {"member": "2 × (NH3 taken up) on each face", "r²SCAN+rVV10": -0.037, "r²SCAN": -0.082, "PBEsol": -0.129, "LDA": -0.198, "one-shot HSE06": -0.038}], "agreement": {"margin": 0.02, "all methods": {"on_each_member's_sign": {"agree": 2, "disagree": 0}, "on_each_pair's_order": {"agree": 1, "disagree": 0}}, "r²SCAN against r²SCAN+rVV10": {"on_each_member's_sign": {"agree": 2, "disagree": 0}, "on_each_pair's_order": {"agree": 1, "disagree": 0}, "mean_difference": -0.0805, "mean_absolute_difference_as_percent_of_the_mean_size": 41.9, "mean_absolute_difference_in_changes_between_members_as_percent_of_their_mean_size": 18.5}, "PBEsol against r²SCAN+rVV10": {"on_each_member's_sign": {"agree": 2, "disagree": 0}, "on_each_pair's_order": {"agree": 1, "disagree": 0}, "mean_difference": -0.136, "mean_absolute_difference_as_percent_of_the_mean_size": 70.8, "mean_absolute_difference_in_changes_between_members_as_percent_of_their_mean_size": 22.9}, "LDA against r²SCAN+rVV10": {"on_each_member's_sign": {"agree": 2, "disagree": 0}, "on_each_pair's_order": {"agree": 1, "disagree": 0}, "mean_difference": -0.135, "mean_absolute_difference_as_percent_of_the_mean_size": 70.1, "mean_absolute_difference_in_changes_between_members_as_percent_of_their_mean_size": 13.8}, "one-shot HSE06 against r²SCAN+rVV10": {"on_each_member's_sign": {"agree": 2, "disagree": 0}, "on_each_pair's_order": {"agree": 1, "disagree": 0}, "mean_difference": -0.0745, "mean_absolute_difference_as_percent_of_the_mean_size": 38.8, "mean_absolute_difference_in_changes_between_members_as_percent_of_their_mean_size": 38.3}}}, {"quantity": "the film's energy over the compound's usual crystal, against free NH3 at 0 K, in meV per cation", "methods_and_checks": ["Single points, in VASP unless another code is named, on r²SCAN+rVV10 structures that the learned potential PET-MAD searched, at 0 K with static nuclei. One-shot HSE06 is HSE06's energy and levels on r²SCAN+rVV10's orbitals, without self-consistency. r²SCAN+rVV10's adsorption energies of water, with no vibrations, against 10 heats measured on oxides' powders: 39% off on average (our mark is 25%), and 10 are too large in size; the changes between them are 59% off (mark 50%), and 26 of 33 go the right way. This missed our marks. r²SCAN+rVV10's adsorption energies of water and ammonia, with no vibrations, against 6 from thermal desorption off single faces of TiO2 and MgO: 24% off on average (our mark is 25%), and 5 are too large in size; the changes between them are 40% off (mark 50%), and 6 of 6 go the right way. This met our marks. r²SCAN+rVV10's surface energies with water, against 7 measured on powders: 62% off on average (our mark is 25%), and 0 are too large in size; the changes between them are 92% off (mark 50%), and 13 of 17 go the right way. This missed our marks. A search with twice the effort, from another seed, found a lower form, by over 0.02 J/m², in 3 of 34 films with an ending or moved ions that keep their phase. The largest gain was 0.09 J/m², or 8% of their mean surface energy. The records give the forms so found, but a film with no such start may have missed as much."], "members": [{"member": "1 × (NH3 taken up) on each face", "r²SCAN+rVV10": 100.4, "r²SCAN": 27.2, "PBEsol": -13.0, "LDA": 36.3, "one-shot HSE06": -30.4}, {"member": "2 × (NH3 taken up) on each face", "r²SCAN+rVV10": -15.6, "r²SCAN": -67.1, "PBEsol": -102.4, "LDA": -95.6, "one-shot HSE06": -102.1}], "agreement": {"margin": 3.0, "all methods": {"on_each_member's_sign": {"agree": 1, "disagree": 1}, "on_each_pair's_order": {"agree": 1, "disagree": 0}}, "r²SCAN against r²SCAN+rVV10": {"on_each_member's_sign": {"agree": 2, "disagree": 0}, "on_each_pair's_order": {"agree": 1, "disagree": 0}, "mean_difference": -62.3, "mean_absolute_difference_as_percent_of_the_mean_size": 107.5, "mean_absolute_difference_in_changes_between_members_as_percent_of_their_mean_size": 18.7}, "PBEsol against r²SCAN+rVV10": {"on_each_member's_sign": {"agree": 1, "disagree": 1}, "on_each_pair's_order": {"agree": 1, "disagree": 0}, "mean_difference": -100.0, "mean_absolute_difference_as_percent_of_the_mean_size": 172.6, "mean_absolute_difference_in_changes_between_members_as_percent_of_their_mean_size": 22.9}, "LDA against r²SCAN+rVV10": {"on_each_member's_sign": {"agree": 2, "disagree": 0}, "on_each_pair's_order": {"agree": 1, "disagree": 0}, "mean_difference": -72.1, "mean_absolute_difference_as_percent_of_the_mean_size": 124.2, "mean_absolute_difference_in_changes_between_members_as_percent_of_their_mean_size": 13.7}, "one-shot HSE06 against r²SCAN+rVV10": {"on_each_member's_sign": {"agree": 1, "disagree": 1}, "on_each_pair's_order": {"agree": 1, "disagree": 0}, "mean_difference": -109.0, "mean_absolute_difference_as_percent_of_the_mean_size": 187.3, "mean_absolute_difference_in_changes_between_members_as_percent_of_their_mean_size": 38.2}}}, {"quantity": "the energy of the change from the bare film, against free NH3 at 0 K, in eV for each (NH3 taken up)", "methods_and_checks": ["Single points, in VASP unless another code is named, on r²SCAN+rVV10 structures that the learned potential PET-MAD searched, at 0 K with static nuclei. One-shot HSE06 is HSE06's energy and levels on r²SCAN+rVV10's orbitals, without self-consistency. r²SCAN+rVV10's adsorption energies of water, with no vibrations, against 10 heats measured on oxides' powders: 39% off on average (our mark is 25%), and 10 are too large in size; the changes between them are 59% off (mark 50%), and 26 of 33 go the right way. This missed our marks. r²SCAN+rVV10's adsorption energies of water and ammonia, with no vibrations, against 6 from thermal desorption off single faces of TiO2 and MgO: 24% off on average (our mark is 25%), and 5 are too large in size; the changes between them are 40% off (mark 50%), and 6 of 6 go the right way. This met our marks. r²SCAN+rVV10's surface energies with water, against 7 measured on powders: 62% off on average (our mark is 25%), and 0 are too large in size; the changes between them are 92% off (mark 50%), and 13 of 17 go the right way. This missed our marks. A search with twice the effort, from another seed, found a lower form, by over 0.02 J/m², in 3 of 34 films with an ending or moved ions that keep their phase. The largest gain was 0.09 J/m², or 8% of their mean surface energy. The records give the forms so found, but a film with no such start may have missed as much."], "members": [{"member": "1 × (NH3 taken up) on each face", "r²SCAN+rVV10": -1.2, "r²SCAN": -1.053, "PBEsol": -1.008, "LDA": -1.311, "one-shot HSE06": -0.909}, {"member": "2 × (NH3 taken up) on each face", "r²SCAN+rVV10": -1.064, "r²SCAN": -0.903, "PBEsol": -0.861, "LDA": -1.183, "one-shot HSE06": -0.741}], "agreement": {"margin": 0.03, "all methods": {"on_each_member's_sign": {"agree": 2, "disagree": 0}, "on_each_pair's_order": {"agree": 1, "disagree": 0}}, "r²SCAN against r²SCAN+rVV10": {"on_each_member's_sign": {"agree": 2, "disagree": 0}, "on_each_pair's_order": {"agree": 1, "disagree": 0}, "mean_difference": 0.154, "mean_absolute_difference_as_percent_of_the_mean_size": 13.6, "mean_absolute_difference_in_changes_between_members_as_percent_of_their_mean_size": 10.3}, "PBEsol against r²SCAN+rVV10": {"on_each_member's_sign": {"agree": 2, "disagree": 0}, "on_each_pair's_order": {"agree": 1, "disagree": 0}, "mean_difference": 0.198, "mean_absolute_difference_as_percent_of_the_mean_size": 17.4, "mean_absolute_difference_in_changes_between_members_as_percent_of_their_mean_size": 8.1}, "LDA against r²SCAN+rVV10": {"on_each_member's_sign": {"agree": 2, "disagree": 0}, "on_each_pair's_order": {"agree": 1, "disagree": 0}, "mean_difference": -0.115, "mean_absolute_difference_as_percent_of_the_mean_size": 10.2, "mean_absolute_difference_in_changes_between_members_as_percent_of_their_mean_size": 5.9}, "one-shot HSE06 against r²SCAN+rVV10": {"on_each_member's_sign": {"agree": 2, "disagree": 0}, "on_each_pair's_order": {"agree": 1, "disagree": 0}, "mean_difference": 0.307, "mean_absolute_difference_as_percent_of_the_mean_size": 27.1, "mean_absolute_difference_in_changes_between_members_as_percent_of_their_mean_size": 23.5}}}, {"quantity": "the mean surface energy of its two faces, against free HF and H2O at 0 K, in J/m²", "methods_and_checks": ["Single points, in VASP unless another code is named, on r²SCAN+rVV10 structures that the learned potential PET-MAD searched, at 0 K with static nuclei. One-shot HSE06 is HSE06's energy and levels on r²SCAN+rVV10's orbitals, without self-consistency. It hasn't been checked against measurements. A search with twice the effort, from another seed, found a lower form, by over 0.02 J/m², in 3 of 34 films with an ending or moved ions that keep their phase. The largest gain was 0.09 J/m², or 8% of their mean surface energy. The records give the forms so found, but a film with no such start may have missed as much."], "members": [{"member": "1 × (O replaced by 2 F) on each face", "r²SCAN+rVV10": 0.202, "r²SCAN": 0.048, "PBEsol": 0.044, "LDA": 0.147, "one-shot HSE06": 0.027}, {"member": "2 × (O replaced by 2 F) on each face", "r²SCAN+rVV10": -0.466, "r²SCAN": -0.594, "PBEsol": -0.521, "LDA": -0.505, "one-shot HSE06": -0.536}], "agreement": {"margin": 0.02, "all methods": {"on_each_member's_sign": {"agree": 2, "disagree": 0}, "on_each_pair's_order": {"agree": 1, "disagree": 0}}, "r²SCAN against r²SCAN+rVV10": {"on_each_member's_sign": {"agree": 2, "disagree": 0}, "on_each_pair's_order": {"agree": 1, "disagree": 0}, "mean_difference": -0.141, "mean_absolute_difference_as_percent_of_the_mean_size": 42.2, "mean_absolute_difference_in_changes_between_members_as_percent_of_their_mean_size": 3.9}, "PBEsol against r²SCAN+rVV10": {"on_each_member's_sign": {"agree": 2, "disagree": 0}, "on_each_pair's_order": {"agree": 1, "disagree": 0}, "mean_difference": -0.107, "mean_absolute_difference_as_percent_of_the_mean_size": 31.9, "mean_absolute_difference_in_changes_between_members_as_percent_of_their_mean_size": 15.4}, "LDA against r²SCAN+rVV10": {"on_each_member's_sign": {"agree": 2, "disagree": 0}, "on_each_pair's_order": {"agree": 1, "disagree": 0}, "mean_difference": -0.047, "mean_absolute_difference_as_percent_of_the_mean_size": 14.1, "mean_absolute_difference_in_changes_between_members_as_percent_of_their_mean_size": 2.4}, "one-shot HSE06 against r²SCAN+rVV10": {"on_each_member's_sign": {"agree": 2, "disagree": 0}, "on_each_pair's_order": {"agree": 1, "disagree": 0}, "mean_difference": -0.123, "mean_absolute_difference_as_percent_of_the_mean_size": 36.7, "mean_absolute_difference_in_changes_between_members_as_percent_of_their_mean_size": 15.7}}}, {"quantity": "the film's energy over the compound's usual crystal, against free HF and H2O at 0 K, in meV per cation", "methods_and_checks": ["Single points, in VASP unless another code is named, on r²SCAN+rVV10 structures that the learned potential PET-MAD searched, at 0 K with static nuclei. One-shot HSE06 is HSE06's energy and levels on r²SCAN+rVV10's orbitals, without self-consistency. It hasn't been checked against measurements. A search with twice the effort, from another seed, found a lower form, by over 0.02 J/m², in 3 of 34 films with an ending or moved ions that keep their phase. The largest gain was 0.09 J/m², or 8% of their mean surface energy. The records give the forms so found, but a film with no such start may have missed as much."], "members": [{"member": "1 × (O replaced by 2 F) on each face", "r²SCAN+rVV10": 56.6, "r²SCAN": -28.1, "PBEsol": -50.0, "LDA": 8.6, "one-shot HSE06": -82.5}, {"member": "2 × (O replaced by 2 F) on each face", "r²SCAN+rVV10": -145.1, "r²SCAN": -221.9, "PBEsol": -220.8, "LDA": -188.2, "one-shot HSE06": -252.4}], "agreement": {"margin": 3.0, "all methods": {"on_each_member's_sign": {"agree": 1, "disagree": 1}, "on_each_pair's_order": {"agree": 1, "disagree": 0}}, "r²SCAN against r²SCAN+rVV10": {"on_each_member's_sign": {"agree": 1, "disagree": 1}, "on_each_pair's_order": {"agree": 1, "disagree": 0}, "mean_difference": -80.8, "mean_absolute_difference_as_percent_of_the_mean_size": 80.1, "mean_absolute_difference_in_changes_between_members_as_percent_of_their_mean_size": 3.9}, "PBEsol against r²SCAN+rVV10": {"on_each_member's_sign": {"agree": 1, "disagree": 1}, "on_each_pair's_order": {"agree": 1, "disagree": 0}, "mean_difference": -91.2, "mean_absolute_difference_as_percent_of_the_mean_size": 90.4, "mean_absolute_difference_in_changes_between_members_as_percent_of_their_mean_size": 15.3}, "LDA against r²SCAN+rVV10": {"on_each_member's_sign": {"agree": 2, "disagree": 0}, "on_each_pair's_order": {"agree": 1, "disagree": 0}, "mean_difference": -45.5, "mean_absolute_difference_as_percent_of_the_mean_size": 45.2, "mean_absolute_difference_in_changes_between_members_as_percent_of_their_mean_size": 2.4}, "one-shot HSE06 against r²SCAN+rVV10": {"on_each_member's_sign": {"agree": 1, "disagree": 1}, "on_each_pair's_order": {"agree": 1, "disagree": 0}, "mean_difference": -123.0, "mean_absolute_difference_as_percent_of_the_mean_size": 122.2, "mean_absolute_difference_in_changes_between_members_as_percent_of_their_mean_size": 15.8}}}, {"quantity": "the energy of the change from the bare film, against free HF and H2O at 0 K, in eV for each (O replaced by 2 F)", "methods_and_checks": ["Single points, in VASP unless another code is named, on r²SCAN+rVV10 structures that the learned potential PET-MAD searched, at 0 K with static nuclei. One-shot HSE06 is HSE06's energy and levels on r²SCAN+rVV10's orbitals, without self-consistency. It hasn't been checked against measurements. A search with twice the effort, from another seed, found a lower form, by over 0.02 J/m², in 3 of 34 films with an ending or moved ions that keep their phase. The largest gain was 0.09 J/m², or 8% of their mean surface energy. The records give the forms so found, but a film with no such start may have missed as much."], "members": [{"member": "1 × (O replaced by 2 F) on each face", "r²SCAN+rVV10": -1.551, "r²SCAN": -1.494, "PBEsol": -1.304, "LDA": -1.533, "one-shot HSE06": -1.326}, {"member": "2 × (O replaced by 2 F) on each face", "r²SCAN+rVV10": -1.582, "r²SCAN": -1.522, "PBEsol": -1.335, "LDA": -1.554, "one-shot HSE06": -1.343}], "agreement": {"margin": 0.03, "all methods": {"on_each_member's_sign": {"agree": 2, "disagree": 0}, "on_each_pair's_order": {"agree": 0, "disagree": 0, "too_close_to_tell": 1}}, "r²SCAN against r²SCAN+rVV10": {"on_each_member's_sign": {"agree": 2, "disagree": 0}, "on_each_pair's_order": {"agree": 0, "disagree": 0, "too_close_to_tell": 1}, "mean_difference": 0.0585, "mean_absolute_difference_as_percent_of_the_mean_size": 3.7, "mean_absolute_difference_in_changes_between_members_as_percent_of_their_mean_size": 9.7}, "PBEsol against r²SCAN+rVV10": {"on_each_member's_sign": {"agree": 2, "disagree": 0}, "on_each_pair's_order": {"agree": 1, "disagree": 0}, "mean_difference": 0.247, "mean_absolute_difference_as_percent_of_the_mean_size": 15.8, "mean_absolute_difference_in_changes_between_members_as_percent_of_their_mean_size": 0.0}, "LDA against r²SCAN+rVV10": {"on_each_member's_sign": {"agree": 2, "disagree": 0}, "on_each_pair's_order": {"agree": 0, "disagree": 0, "too_close_to_tell": 1}, "mean_difference": 0.023, "mean_absolute_difference_as_percent_of_the_mean_size": 1.5, "mean_absolute_difference_in_changes_between_members_as_percent_of_their_mean_size": 32.3}, "one-shot HSE06 against r²SCAN+rVV10": {"on_each_member's_sign": {"agree": 2, "disagree": 0}, "on_each_pair's_order": {"agree": 0, "disagree": 0, "too_close_to_tell": 1}, "mean_difference": 0.232, "mean_absolute_difference_as_percent_of_the_mean_size": 14.8, "mean_absolute_difference_in_changes_between_members_as_percent_of_their_mean_size": 45.2}}}, {"quantity": "the mean surface energy of its two faces, against free NH3 and H2O at 0 K, in J/m²", "methods_and_checks": ["Single points, in VASP unless another code is named, on r²SCAN+rVV10 structures that the learned potential PET-MAD searched, at 0 K with static nuclei. One-shot HSE06 is HSE06's energy and levels on r²SCAN+rVV10's orbitals, without self-consistency. It hasn't been checked against measurements. A search with twice the effort, from another seed, found a lower form, by over 0.02 J/m², in 3 of 34 films with an ending or moved ions that keep their phase. The largest gain was 0.09 J/m², or 8% of their mean surface energy. The records give the forms so found, but a film with no such start may have missed as much."], "members": [{"member": "2 × (O replaced by NH) on each face", "r²SCAN+rVV10": 1.601, "r²SCAN": 1.451, "PBEsol": 1.294, "LDA": 1.478, "one-shot HSE06": 1.294, "HSE06": 1.31}, {"member": "1 × (3 O replaced by 2 N) on each face", "r²SCAN+rVV10": 2.974, "r²SCAN": 2.756, "PBEsol": 2.496, "LDA": 2.849, "one-shot HSE06": 2.519, "HSE06": 2.541}], "agreement": {"margin": 0.02, "all methods": {"on_each_member's_sign": {"agree": 2, "disagree": 0}, "on_each_pair's_order": {"agree": 1, "disagree": 0}}, "r²SCAN against r²SCAN+rVV10": {"on_each_member's_sign": {"agree": 2, "disagree": 0}, "on_each_pair's_order": {"agree": 1, "disagree": 0}, "mean_difference": -0.184, "mean_absolute_difference_as_percent_of_the_mean_size": 8.0, "mean_absolute_difference_in_changes_between_members_as_percent_of_their_mean_size": 5.0}, "PBEsol against r²SCAN+rVV10": {"on_each_member's_sign": {"agree": 2, "disagree": 0}, "on_each_pair's_order": {"agree": 1, "disagree": 0}, "mean_difference": -0.393, "mean_absolute_difference_as_percent_of_the_mean_size": 17.2, "mean_absolute_difference_in_changes_between_members_as_percent_of_their_mean_size": 12.5}, "LDA against r²SCAN+rVV10": {"on_each_member's_sign": {"agree": 2, "disagree": 0}, "on_each_pair's_order": {"agree": 1, "disagree": 0}, "mean_difference": -0.124, "mean_absolute_difference_as_percent_of_the_mean_size": 5.4, "mean_absolute_difference_in_changes_between_members_as_percent_of_their_mean_size": 0.1}, "one-shot HSE06 against r²SCAN+rVV10": {"on_each_member's_sign": {"agree": 2, "disagree": 0}, "on_each_pair's_order": {"agree": 1, "disagree": 0}, "mean_difference": -0.381, "mean_absolute_difference_as_percent_of_the_mean_size": 16.7, "mean_absolute_difference_in_changes_between_members_as_percent_of_their_mean_size": 10.8}, "HSE06 against r²SCAN+rVV10": {"on_each_member's_sign": {"agree": 2, "disagree": 0}, "on_each_pair's_order": {"agree": 1, "disagree": 0}, "mean_difference": -0.362, "mean_absolute_difference_as_percent_of_the_mean_size": 15.8, "mean_absolute_difference_in_changes_between_members_as_percent_of_their_mean_size": 10.3}}}, {"quantity": "the film's energy over the compound's usual crystal, against free NH3 and H2O at 0 K, in meV per cation", "methods_and_checks": ["Single points, in VASP unless another code is named, on r²SCAN+rVV10 structures that the learned potential PET-MAD searched, at 0 K with static nuclei. One-shot HSE06 is HSE06's energy and levels on r²SCAN+rVV10's orbitals, without self-consistency. It hasn't been checked against measurements. A search with twice the effort, from another seed, found a lower form, by over 0.02 J/m², in 3 of 34 films with an ending or moved ions that keep their phase. The largest gain was 0.09 J/m², or 8% of their mean surface energy. The records give the forms so found, but a film with no such start may have missed as much."], "members": [{"member": "2 × (O replaced by NH) on each face", "r²SCAN+rVV10": 479.1, "r²SCAN": 395.5, "PBEsol": 327.2, "LDA": 410.3, "one-shot HSE06": 300.0, "HSE06": 303.9}, {"member": "1 × (3 O replaced by 2 N) on each face", "r²SCAN+rVV10": 893.5, "r²SCAN": 789.6, "PBEsol": 690.1, "LDA": 824.1, "one-shot HSE06": 669.8, "HSE06": 675.5}], "agreement": {"margin": 3.0, "all methods": {"on_each_member's_sign": {"agree": 2, "disagree": 0}, "on_each_pair's_order": {"agree": 1, "disagree": 0}}, "r²SCAN against r²SCAN+rVV10": {"on_each_member's_sign": {"agree": 2, "disagree": 0}, "on_each_pair's_order": {"agree": 1, "disagree": 0}, "mean_difference": -93.8, "mean_absolute_difference_as_percent_of_the_mean_size": 13.7, "mean_absolute_difference_in_changes_between_members_as_percent_of_their_mean_size": 4.9}, "PBEsol against r²SCAN+rVV10": {"on_each_member's_sign": {"agree": 2, "disagree": 0}, "on_each_pair's_order": {"agree": 1, "disagree": 0}, "mean_difference": -178.0, "mean_absolute_difference_as_percent_of_the_mean_size": 25.9, "mean_absolute_difference_in_changes_between_members_as_percent_of_their_mean_size": 12.4}, "LDA against r²SCAN+rVV10": {"on_each_member's_sign": {"agree": 2, "disagree": 0}, "on_each_pair's_order": {"agree": 1, "disagree": 0}, "mean_difference": -69.1, "mean_absolute_difference_as_percent_of_the_mean_size": 10.1, "mean_absolute_difference_in_changes_between_members_as_percent_of_their_mean_size": 0.1}, "one-shot HSE06 against r²SCAN+rVV10": {"on_each_member's_sign": {"agree": 2, "disagree": 0}, "on_each_pair's_order": {"agree": 1, "disagree": 0}, "mean_difference": -201.0, "mean_absolute_difference_as_percent_of_the_mean_size": 29.3, "mean_absolute_difference_in_changes_between_members_as_percent_of_their_mean_size": 10.8}, "HSE06 against r²SCAN+rVV10": {"on_each_member's_sign": {"agree": 2, "disagree": 0}, "on_each_pair's_order": {"agree": 1, "disagree": 0}, "mean_difference": -197.0, "mean_absolute_difference_as_percent_of_the_mean_size": 28.6, "mean_absolute_difference_in_changes_between_members_as_percent_of_their_mean_size": 10.3}}}]}